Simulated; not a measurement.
{"formula": "CsBiIn2Br6", "space_group": "R3", "property": "refractive index and optical absorption", "method": {"name": "r²SCAN+rVV10 by independent particles, moved to HSE06's gap, without excitons, local fields, phonons or spin–orbit coupling", "program": "dft", "known_error": "In our tests on 54 crystals with direct gaps over 1.2 eV, it missed the refractive index measured below the gap by 3% on average, while Abbe numbers were about a quarter too high, and absorption near the edge was often only half the measured."}, "notes": ["The onsets share the error of HSE06's gap. In our tests on 56 compounds of Tl, Pb or Bi, HSE06 without spin–orbit coupling missed the measured gap by 0.5 eV on average, and was usually too wide.", "The remaining notes are on the crystal's structure and ground state.", "Without spin–orbit coupling, the gap in r²SCAN+rVV10 of a compound of Pb, Bi or Po can be far wider than the real one, as it is in PbTe and Bi₂Te₃.", "With spin–orbit coupling a gap in r²SCAN+rVV10 is usually too narrow, so it needn't be nearer the real one than the gap without."], "caution": "Some of these results are doubtful; see the notes after them.", "structure": {"cell": {"a": 7.888, "c": 22.164}, "sites": [["Cs", "3a", 0, 0, 0], ["Bi", "3a", 0, 0, 0.4806], ["In", "3a", 0, 0, 0.2957], ["In", "3a", 0, 0, 0.8184], ["Br", "9b", -0.0466, 0.2677, 0.5532], ["Br", "9b", 0.005, 0.5826, 0.066]], "relaxed_in": "r²SCAN+rVV10", "starting_structure": "a calculated one from the Alexandria database"}, "values": {"refractive_index_at_long_wavelengths": 2.19, "electronic_permittivity": 4.82, "refractive_index_at_589_nm": 2.46, "refractive_index_at_589_nm_by_polarisation": {"across c": 2.45, "along c": 2.5}, "birefringence_at_long_wavelengths": 0.041, "birefringence_at_589_nm": 0.049, "abbe_number": null, "onset_of_direct_absorption_at_1_per_μm_eV": 2.33, "onset_above_band_gap_eV": 0.07, "onset_of_direct_absorption_at_10_per_μm_eV": 2.67, "direct_absorption_at_589_nm_per_μm": 0, "efficiency_of_an_ideal_solar_cell_0.5_μm_thick_by_direct_absorption_percent": 15.2}, "ground_state": {"method": "r²SCAN+rVV10", "program": "dft", "energy_above_hull_meV_per_atom": 134, "magnetic_order": "none"}, "notes_on_the_results": {"notes": ["Every transition is moved up by 0.34 eV, which makes the least direct gap 2.31 eV, as in HSE06. The band gap in HSE06 is 2.26 eV, and without phonons nothing is absorbed between the two.", "The transition across r²SCAN+rVV10's least direct gap, at Γ, is allowed: its Kane energy 2|p|²/m is 1.09 eV, as a mean over polarisations (0.00 across c and 3.3 along c).", "The polarisations' onsets lie close together: their spread, from where one reaches 1 per μm to where all do, is 0.07 eV.", "Up to 9 eV, the mean ε₂, smoothed by 0.1 eV, has peaks of 4.3 at 3.4 eV, 7.3 at 4.6 eV and 7.0 at 5.3 eV.", "The mean index rises by 0.3612 from 656 to 486 nm, for an Abbe number of 4.1, which doesn't count, since the crystal absorbs at or near those wavelengths.", "Sunlight (AM1.5G) offers 9.6 mA/cm² above the band gap of 2.26 eV, of which a film 500 nm thick on a mirror, with no reflection at its front, absorbs 8.5. With only the radiative loss of a perfect absorber with that gap, a film's efficiency would be 15.2%.", "Spin–orbit coupling, which is left out, narrows the least direct gap by 0.83 eV, and may move the onsets by as much. The absorption at 589 nm could then be much stronger. A solar cell's efficiency could be far from this one."]}, "run_times": {"this_property": ["HSE06 single point with band energies (10 atoms, 25 k-points, bands at 4 k-points): 91 s on 16 vCPUs (Intel Xeon).", "r²SCAN+rVV10 single point with independent-particle optics (10 atoms, 50 k-points, 113 bands, k·p interpolation between the k-points): 56 s on 4 vCPUs (Intel Xeon).", "r²SCAN+rVV10 single point with independent-particle optics (10 atoms, 50 k-points, 1 k-point for the optics, 22 empty bands): 43 s on 4 vCPUs (Intel Xeon).", "Together these used 31 vCPU-minutes."]}}